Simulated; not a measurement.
{"formula": "PbCuAs2O7", "space_group": "P2_1/c", "property": "Bader charges", "method": {"name": "r²SCAN+U (U = 3 eV on Cu), with Bader's analysis of the density", "program": "our DFT code", "known_error": "In our tests on over 100 crystals, our DFT code's and VASP's mean charges of an element differed by 0.01 e in the median, and by about 0.3 e at most, in perchlorates, where our DFT code's match a calculation with all the electrons."}, "notes": ["A Bader charge is not an oxidation state: in a salt it's usually smaller, and in an alloy it also counts how the atoms share the space.", "Our own script averages the atoms' charges, and gives any maximum of the density on a bond between two like atoms of a non-metal or metalloid to those atoms.", "The values leave out spin–orbit coupling.", "The remaining notes are on the crystal's structure and ground state.", "In our tests on ten oxides and oxychlorides of divalent Cu, the gap in r²SCAN with a U missed measured ones by 0.4 eV on average, and was from 1.0 too narrow to 0.4 too wide.", "r²SCAN+U can choose the wrong magnetic order, or give one to a crystal that really has none.", "Where Cu is beyond divalent, the gap and the moments can be false: r²SCAN with a U gave both to LaCuO₃, whose films are paramagnetic metals (Wang et al., arXiv:2504.07369, 2025)."], "values": {"mean_charges_e": {"Pb": 1.56, "Cu": 1.29, "As": 2.82, "O": -1.21}, "mean_basin_volumes_Å3": {"Pb": 21.4, "Cu": 10.5, "As": 7.6, "O": 15.1}}, "structure": {"cell": {"a": 5.588, "b": 8.413, "c": 14.018, "beta": 111.62}, "sites": [["Pb", "4e", 0.0177, 0.1828, 0.2253], ["Cu", "4e", 0.3189, 0.6354, 0.6172], ["As", "4e", 0.3349, 0.1901, 0.0083], ["As", "4e", 0.4088, 0.0264, 0.6589], ["O", "4e", 0.0939, 0.1752, 0.8954], ["O", "4e", 0.1575, 0.047, 0.6947], ["O", "4e", 0.2811, 0.0977, 0.1056], ["O", "4e", 0.3266, 0.6207, 0.7614], ["O", "4e", 0.3295, 0.1047, 0.5364], ["O", "4e", 0.3629, 0.6504, 0.485], ["O", "4e", 0.4992, 0.1617, 0.3469]], "relaxed_in": "r²SCAN+U (U = 3 eV on Cu)", "starting_structure": "a calculated one from the Materials Project"}, "ground_state": {"method": "r²SCAN+U", "program": "our DFT code", "energy_above_hull_meV_per_atom": 0, "magnetic_order": "antiferromagnetic"}, "run_times": {"this_property": ["Our DFT code, r²SCAN+U single point with Bader charges (44 atoms, 60 k-points, spin-polarised): 3.0 min on 16 vCPUs (AMD EPYC)."]}}